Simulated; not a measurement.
{"formula": "ScTaO4", "space_group": "Pnc2", "property": "large polarons", "method": {"name": "r²SCAN, by Fröhlich's model and Feynman's solution of it, from the band masses, the Born charges and the vibrations at Γ", "program": "dft", "known_error": "In our tests on six simple semiconductors and halides, the electrons' coupling lay within 20% of the value that follows from measurements in five (listed by Devreese, arXiv:cond-mat/0004497) and was half of it in CuCl (whose measured phonon we took from memory), and holes, edges of d or f bands and compounds of Pb, Bi or Po weren't tested."}, "notes": ["Spin–orbit coupling is left out. Where an edge is made of the levels of Ta, other than s levels, it can change that carrier's mass severalfold, and the other values change with the mass.", "Masses are in electron masses, at the polar phonons' energy from each band edge, and α is the Fröhlich coupling. The model leaves out short-range forces, which can trap a carrier whatever its α.", "The remaining notes are on the crystal's structure and ground state.", "In a wide-gap oxide of Ti, V, Nb, Ta, Mo or W, the gap in r²SCAN is typically 0 to 15% below the measured edge of absorption, by our tests."], "values": {"electron_frohlich_coupling": 2.89, "electron_polaron_binding_meV": 254, "electron_polaron_mass_m_e": 3.3, "hole_frohlich_coupling": 4.8, "hole_polaron_binding_meV": 435, "hole_polaron_mass_m_e": null, "mean_longitudinal_polar_phonon_meV": 84}, "structure": {"cell": {"a": 5.141, "b": 4.781, "c": 5.686}, "sites": [["Sc", "2a", 0, 0, 0], ["Ta", "2b", 0.5, 0, 0.354], ["O", "4c", 0.1862, 0.212, 0.2857], ["O", "4c", 0.342, 0.738, 0.5638]], "relaxed_in": "r²SCAN", "starting_structure": "a calculated one from the Alexandria database"}, "ground_state": {"method": "r²SCAN", "program": "dft", "energy_above_hull_meV_per_atom": 17, "magnetic_order": "none"}, "notes_on_the_results": {"notes": ["ε∞ is 4.73 and ε₀ is 24.3, and 1/ε∞ − 1/ε₀, as a mean over directions, is 0.170. The longitudinal polar modes that screen most lie between 50 and 100 meV.", "Electrons, at Γ: the conductivity mass is 1.6, and α uses ⟨√m⟩² = 1.8. Summed over the polar modes, α is 2.89, and with a mean phonon of 84 meV the length √(ħ/2mω) is 5.1 Å. The polaron is bound by 254 meV, and its mass is 3.3. With the band's anisotropy, the coupling adds to the polaron's mass, to first order, as α = 3.34 would in a round band. By direction and band, the masses run from about 0.84 to 3.2 or more, so one mass stands for them only roughly. So heavy a carrier, with so short a length, may really be a small polaron, which this model doesn't describe.", "Holes, at Γ: the conductivity mass is 5.5, and α uses ⟨√m⟩² = 4.8. Summed over the polar modes, α is 4.80, and with a mean phonon of 84 meV the length √(ħ/2mω) is 3.1 Å. The polaron is bound by 435 meV, and its mass is 26. With the band's anisotropy, the coupling adds to the polaron's mass, to first order, as α = 6.17 would in a round band. By direction and band, the masses run from about 2.2 to 13 or more, so one mass stands for them only roughly. The polaron's mass counts as no value, since at so strong a coupling it rises steeply with any error in α, and the carrier may trap itself. Many carriers would lie further from the edge than the band was followed, so the conductivity mass and the polaron's mass are rough.", "Each band within 0.12 eV of an edge is calculated out to 0.4 Å⁻¹ from it, and interpolated smoothly between the calculated directions. The conductivity mass is from the carriers' mean squared speed in those bands, by Boltzmann's weights. Their kT is set to two fifths of the phonons' energy, so that a parabolic band's current would be carried at that energy.", "For the coupling and the range of masses, a band is taken as a parabola in each direction, which understates α and the polaron's mass where it flattens further out. Where it doesn't reach the phonons' energy, the parabola is fitted where it comes nearest to that, and is rough. In the coupling, a split-off band counts by its Boltzmann factor at 300 K, or is left out if it's over 0.04 eV away and flat in some direction. A polaron's mass is the conductivity mass times the factor that Feynman's whole solution gives for the ellipsoid that best fits its band.", "The remaining notes are on the crystal's structure and ground state.", "The crystal lies 17 meV per atom above another structure of this formula, one from the Materials Project in space group P2/c."]}, "run_times": {"this_property": ["r²SCAN DFPT Γ-point phonons, permittivity and Born charges with their ground state (12 atoms, 72 k-points, further k-points of its own for the field's response): 25 s on 16 vCPUs (AMD EPYC).", "r²SCAN single point with band energies (12 atoms, 72 k-points, bands at 56 k-points): 20 s on 4 vCPUs (AMD EPYC).", "Together these used 8.0 vCPU-minutes."]}}